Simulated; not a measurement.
{"formula": "Nb2Ru5CuB2", "space_group": "P4/mbm", "property": "Mössbauer parameters", "of": {"nucleus": "99Ru"}, "method": {"name": "r²SCAN", "program": "dft", "known_error": "In our tests its isomer shifts missed 11 measured ones by 0.06 mm/s on average, of a range of 1.9."}, "notes": ["The parameters are for atoms at rest. Velocities are for the γ ray of 89.4 keV. The coupling is eQVzz, for the excited level's tabulated quadrupole moment Q of +231 mb (Stone, IAEA, INDC(NDS)-0833, 2021). A site's number counts its element's sites in the structure's order.", "The isomer shift is against Ru metal, from the density at the nucleus by a straight line that is fitted to the measured shifts of 11 sites. Four of those are complex ions, which we calculated in salts of our own choice. We haven't compared this nucleus's calculated couplings with measured ones."], "structure": {"cell": {"a": 9.176, "c": 2.999}, "sites": [["Nb", "4g", 0.1765, 0.6765, 0], ["Ru", "2c", 0, 0.5, 0.5], ["Ru", "8j", 0.0736, 0.2134, 0.5], ["Cu", "2a", 0, 0, 0], ["B", "4g", 0.3742, 0.8742, 0]], "relaxed_in": "r²SCAN", "starting_structure": "a calculated one from the Alexandria database"}, "values": {"sites": {"Ru1": {"isomer_shift_mm_per_s": -0.07, "quadrupole_coupling_mm_per_s": -0.41, "Vzz_1e21_V_per_m2": -5.29, "asymmetry": 0.53, "Vzz_axis": "at right angles to c"}, "Ru2": {"isomer_shift_mm_per_s": -0.18, "quadrupole_coupling_mm_per_s": 0.12, "Vzz_1e21_V_per_m2": 1.59, "asymmetry": 0.62, "Vzz_axis": "at right angles to c"}}, "mean_isomer_shift_mm_per_s": -0.15}, "ground_state": {"method": "r²SCAN", "program": "dft", "energy_above_hull_meV_per_atom": 26, "magnetic_order": "none"}, "notes_on_the_results": {"notes": ["By Löwdin's projections, Ru1's d orbitals hold 7.21 electrons, and dxy + dx²−y² − (dxz + dyz)/2 − dz² is +0.11, with z along the axis of Vzz; Ru2's d orbitals hold 7.30 electrons, and dxy + dx²−y² − (dxz + dyz)/2 − dz² is −0.06, with z along the axis of Vzz. These counts move charge from anions to cations, so they compare only between sites with like neighbours, and to about 0.03 electron. A positive imbalance makes Vzz more positive, but uneven p orbitals, which aren't counted, often outweigh it."]}, "run_times": {"this_property": ["r²SCAN single point with electric field gradients, 2 runs (20 atoms): 10 s (352 k-points) and 19 s (700 k-points) on 16 vCPUs.", "r²SCAN single point (20 atoms, 352 k-points): 23 s on 16 vCPUs (Intel Xeon).", "Together these used 14 vCPU-minutes."]}}